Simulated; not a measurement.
{"formula": "Rb2SnH4", "space_group": "P2_1/m", "property": "refractive index and optical absorption", "method": {"name": "r²SCAN by independent particles, moved to HSE06's gap, without excitons, local fields, phonons or spin–orbit coupling", "program": "dft", "known_error": "In our tests on 54 crystals with direct gaps over 1.2 eV, it missed the refractive index measured below the gap by 3% on average, while Abbe numbers were about a quarter too high, and absorption near the edge was often only half the measured."}, "notes": ["The onsets share the error of HSE06's gap. In our tests on 150 semiconductors to which it gave 1 to 4 eV, HSE06 missed the measured gap by 0.3 eV on average, and was up to about 1 eV too narrow in ionic ones.", "Coordinates of k are in the reciprocal axes of the conventional cell.", "The remaining notes are on the crystal's structure and ground state.", "The gap in r²SCAN is typically 20 to 30% too narrow, by our tests."], "values": {"refractive_index_at_long_wavelengths": 1.87, "electronic_permittivity": 3.52, "refractive_index_at_589_nm": 2.0, "refractive_index_at_589_nm_by_polarisation": {"at 8° from c": 1.93, "nearly perpendicular to the bc plane": 2.04, "along b": 2.04}, "birefringence_at_long_wavelengths": 0.057, "birefringence_at_589_nm": 0.113, "abbe_number": 7.3, "onset_of_direct_absorption_at_1_per_μm_eV": 2.81, "onset_above_band_gap_eV": 0.02, "onset_of_direct_absorption_at_10_per_μm_eV": 3.14, "direct_absorption_at_589_nm_per_μm": 0, "efficiency_of_an_ideal_solar_cell_0.5_μm_thick_by_direct_absorption_percent": 6.8}, "structure": {"cell": {"a": 5.026, "b": 5.993, "c": 10.777, "beta": 101.67}, "sites": [["Rb", "2e", 0.081, 0.25, 0.1653], ["Rb", "2e", 0.7677, 0.25, 0.5501], ["Sn", "2e", 0.4283, 0.25, 0.8753], ["H", "2e", 0.2132, 0.25, 0.424], ["H", "2e", 0.7833, 0.25, 0.8661], ["H", "4f", 0.3588, 0.0352, 0.7561]], "relaxed_in": "r²SCAN", "starting_structure": "a calculated one from the Alexandria database"}, "ground_state": {"method": "r²SCAN", "program": "dft", "energy_above_hull_meV_per_atom": 30, "magnetic_order": "none"}, "notes_on_the_results": {"notes": ["Every transition is moved up by 0.42 eV, which makes the least direct gap 2.79 eV, as in HSE06. That is also its band gap.", "The transition across r²SCAN's least direct gap, at the zone-boundary point k = (0, 0, 0.5), is allowed: its Kane energy 2|p|²/m is 1.26 eV, as a mean over polarisations.", "Some polarisation reaches 1 per μm at 2.79 eV, and at 3.22 eV all of them do, a spread of 0.43 eV. The first polarisation lies at 23° from a and the last at 14° from c, 87° apart.", "Up to 10 eV, the mean ε₂, smoothed by 0.1 eV, has peaks of 4.1 at 4.1 eV, 3.2 at 4.9 eV and 3.4 at 6.7 eV.", "Sunlight (AM1.5G) offers 3.2 mA/cm² above the band gap of 2.79 eV, of which a film 500 nm thick on a mirror, with no reflection at its front, absorbs 3.0. With only the radiative loss of a perfect absorber with that gap, a film's efficiency would be 6.8%."]}, "run_times": {"this_property": ["HSE06 single point with band energies (14 atoms, 30 k-points, bands at 7 k-points): 25 s on 16 vCPUs (Intel Xeon).", "r²SCAN single point with independent-particle optics (14 atoms, 60 k-points, 30-point k-mesh for the optics, 96 bands, k·p interpolation between the k-points): 51 s on 4 vCPUs (Intel Xeon).", "r²SCAN single point with independent-particle optics (14 atoms, 60 k-points, 1 k-point for the optics, 24 empty bands): 19 s on 4 vCPUs (Intel Xeon).", "Together these used 11 vCPU-minutes."]}}